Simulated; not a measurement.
{"formula": "RhPd2Pt", "space_group": "P4/mmm", "property": "plasma frequency and Fermi velocity", "method": {"name": "r²SCAN", "program": "The DFT code and BoltzTraP2 26.3.1", "known_error": "In our tests on 28 metals, its plasma frequencies missed the measured ones by 13% in the median and were mostly too high, most of all in the magnets Fe and FeSn, at 1.7 and 2.6 times the measured."}, "notes": ["BoltzTraP2 interpolated the bands from 767 irreducible k-points. The sums over the Fermi surface are at 300 K, without spin–orbit coupling. The plasma frequency is Drude's, unscreened. All electrons are taken to have one mean free path λ, which isn't calculated. Correlations that make electrons heavier are left out.", "These are the figures of the magnetic order that is given, and can change much with that order.", "The remaining notes are on the crystal's structure and ground state.", "The magnetic orders were compared without spin–orbit coupling, which is strong on Rh, and can change which is lowest.", "r²SCAN can give a metal moments that are too large, or that the real one lacks, and can choose the wrong order."], "values": {"plasma_frequency_eV": 6.58, "rms_fermi_velocity_1e5_m_per_s": 4.71, "resistivity_times_mean_free_path_1e-16_ohm_m2": 6.43, "lowest_plasma_frequency_eV": 5.8, "highest_plasma_frequency_eV": 6.93, "resistivity_times_mean_free_path_along_best_axis_1e-16_ohm_m2": 5.79, "resistivity_times_mean_free_path_along_worst_axis_1e-16_ohm_m2": 8.23, "spin_polarisation_of_current_percent": 5}, "structure": {"cell": {"a": 2.737, "c": 7.918}, "sites": [["Rh", "1a", 0, 0, 0], ["Pd", "2h", 0.5, 0.5, 0.2437], ["Pt", "1b", 0, 0, 0.5]], "relaxed_in": "r²SCAN", "starting_structure": "a calculated one from the Alexandria database"}, "ground_state": {"method": "r²SCAN", "program": "dft", "energy_above_hull_meV_per_atom": 48, "magnetic_order": "ferromagnetic"}, "notes_on_the_results": {"notes": ["The plasma frequency is 6.93 eV in the ab plane and 5.80 along c, with a root mean square of 6.58.", "The resistivity times λ is 5.79 × 10⁻¹⁶ Ω m² in the ab plane and 8.23 along c, with a harmonic mean of 6.43.", "The mean plasma frequency is 4.76 eV for the majority spin and 4.54 eV for the minority spin, which add in squares. In these sums the two spins have 0.52 and 0.59 states per eV and atom, with root-mean-square velocities of 4.98 and 4.47 × 10⁵ m/s. With one relaxation time, the current's spin polarisation is 5%, in favour of the majority spin."]}, "run_times": {"this_property": ["r²SCAN single point with band energies, 5 runs (4 atoms, 3,468 k-points, spin-polarised): from 12 s (bands at 320 k-points) to 15 s (bands at 767 k-points) on 16 vCPUs (Intel Xeon), summing to 69 s.", "BoltzTraP2, band interpolation and Boltzmann transport, 3 runs (4 atoms): from 33 s (21 bands, 126 irreducible k-points) to 59 s (21 bands, 767 irreducible k-points) on 4 vCPUs (Intel Xeon), summing to 2.2 min.", "Together these used 27 vCPU-minutes."]}}